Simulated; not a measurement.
{"material": "amorphous Zr₀.₆Al₀.₄O₁.₈ on Si", "family": "amorphous insulators on silicon, germanium and other cubic channels", "design": {"channel": "Si", "host": "Zr", "guest": "Al", "share": 0.4, "nitrogen": 0}, "what": "band alignment of amorphous Zr₀.₆Al₀.₄O₁.₈ and Si(001), as the mean of 10 stacks", "method": "A stack is periodic, with two abrupt interfaces on Si(001), and has no native oxide, interlayer, hydrogen or fixed charge. The insulator has just enough extra anions to take the electrons of the faces' cut bonds. The insulator was melted and quenched between the faces by the learned potential PET-MAD, with every mass set to 25 u, under restraints that keep the channel whole, its back bonds free of anions, the anions apart and the film unpolarised. Then r²SCAN relaxed it for up to about eight steps at one k-point, with the channel's inner planes held, and lined up the two sides by the potentials at their atoms. The insulator's edges are medians over 6 cells of the glass alone, which PET-MAD quenched and r²SCAN relaxed. They are from PBE0 with 1/ε∞ of exact exchange, in one snapshot of PET-MAD's zero-point and 300 K vibrations. The channel's edges are HSE06's at r²SCAN's lattice, with the valence edge raised as spin–orbit coupling raises r²SCAN's. The code is our DFT code, but for the channel's lattice and spin–orbit shift and the glass's ε∞, which are VASP's. The optical permittivity is from r²SCAN in VASP.", "check_against_measurements": {"summary": "This method failed its check, against internal photoemission from one group on 12 channels and photoemission from seven groups on silicon. Between channels, a change in the insulator's conduction edge over the channel's valence edge was 0.68 eV off (root mean square), where 0.5 was allowed and predicting no change gives 0.70. A change of insulator was 0.69 eV off for electrons, against 0.64, and 0.87 for holes, against 0.92. Without silica, both were about twice as far off as predicting no change. Against internal photoemission, the conduction edges of insulators other than silica lay 0.5 eV too low on silicon, on average, and 0.5 eV too high on germanium. Barriers for holes were 0.7 eV too high on average, and Al₂O₃'s and HfO₂'s on silicon 0.9 to 2.3 eV too high. Nine of the alloy channels weren't compared, SiGe among them. The channel's gap, which the barrier for electrons subtracts, is unchecked, as are the density, the permittivity and the bonds.", "properties": {}}, "caveats": ["The potential feels no long-range field, and it sets where the ions near the interface end up, and so the interface's dipole. Melting eight pairs again in r²SCAN moved their mean barriers by up to 0.7 eV, and the standard errors leave that out.", "A stack has a gap if r²SCAN gives it over 0.3 eV at its one k-point. The others are averaged in, and the mean is unsound if they are the majority.", "By our own rule, a cell is partly crystallised if its cations' strongest Bragg peak is over half a perfect crystal's. Glassy ones have 0.15 to 0.4 of it, and some lie between.", "The hybrid's gaps of these glasses can miss those of real films by about 2 eV either way. Silica's is 9.9 eV against a measured 8.9 (Afanas'ev and Stesmans, 2000)."], "why_null": "On silicon, melts by this potential put the conduction edges of Al₂O₃, AlN and ZrO₂ 0.9 to 1.7 eV below those from internal photoemission, so such melts' barriers are left null where the cations are mostly Al or mostly Zr.", "against_photoemission": "This very pair wasn't compared. In the check's ZrO₂ on Si, the insulator's conduction edge over the channel's valence edge is 0.57 eV below the median of 3 series of measurements (whose values span 1.0 eV), and the barrier for holes is 0.30 eV above the median of 3 series of measurements (whose values span 0.6 eV). This design may miss by another amount.", "percent_of_stacks_with_a_gap": 100.0, "channel_gap_ev": 1.117, "values": {"electron_barrier_ev": null, "hole_barrier_ev": null, "insulator_gap_ev": 6.08, "density_g_cm3": 4.509, "optical_permittivity": 3.832}, "standard_errors_of_sampling": {"electron_barrier_ev": null, "hole_barrier_ev": null, "insulator_gap_ev": 0.079, "density_g_cm3": 0.056, "optical_permittivity": 0.043}, "standard_deviation_between_stacks_ev": 0.387, "with_the_glass_edges_from": {"r2scan": {"electron_barrier_ev": null, "hole_barrier_ev": null}, "hse06": {"electron_barrier_ev": null, "hole_barrier_ev": null}, "dielectric_dependent_pbe0_at_rest": {"electron_barrier_ev": null, "hole_barrier_ev": null}}, "partly_crystallised_but_counted_with_the_rest": {"stacks": "0 of 10", "cells_of_the_glass": "0 of 6"}, "definitions": "The barrier for holes is the channel's valence edge less the insulator's, and that for electrons is the insulator's conduction edge less the channel's. By our own rule, the glass's valence edge passes over one filled level for every 20 anions, which in oxides usually puts it 0.2 to 0.7 eV under the highest, and with nitrogen can put it further. Its conduction edge passes over up to as many empty levels that are spread over fewer than ten atoms.", "run_times": ["r²SCAN and HSE06 on the channel's crystal in our DFT code (8 atoms): 26 s on 16 vCPUs (Intel Xeon).", "melt, quench and vibrations of the glass with PET-MAD, 6 runs (112 atoms): 2,454 to 3,212 s each on 4 vCPUs (AMD EPYC).", "r²SCAN relaxation of the glass in our DFT code, 6 runs (112 atoms): 98 to 473 s each on 16 vCPUs (AMD EPYC, Intel Xeon).", "levels of the glass in our DFT code, once with HSE06 and twice with dielectric-dependent PBE0, 6 runs (112 atoms): 279 to 484 s each on 16 vCPUs (AMD EPYC, Intel Xeon).", "melt and quench of the insulator on the channel with PET-MAD, 10 runs (216 atoms): 499 to 1,306 s each on 16 vCPUs (AMD EPYC, Intel Xeon).", "r²SCAN relaxation of the stack in our DFT code, 10 runs (216 atoms): 125 to 631 s each on 16 vCPUs (Intel Xeon)."]}